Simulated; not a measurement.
{"formula": "Cu2CdGeTe2S2", "space_group": "C2", "property": "point defect", "of": {"defect": "In on Cd's site"}, "method": {"name": "r²SCAN supercell at one k-point, searched from several starting structures in PBEsol, corrected for its size, and set against HSE06's band edges", "program": "VASP 6.6.1, with our DFT code for the band edges and the permittivity, and pydefect 0.10.1 for the correction"}, "notes": ["Only the nearest neighbours are listed, so longer bonds may be left out.", "The remaining notes are on the crystal's structure and ground state.", "r²SCAN puts Cu's and Ag's filled d levels too high, so such a compound's gap is typically 0.6 to 1.1 eV too narrow, and can close."], "caution": "Some of these results are doubtful; see the notes after them.", "values": {"host_band_gap_eV": 1.04, "stable_charges": [1, 0], "transition_levels": [{"charges": "+1/0", "above_valence_band_eV": 1.03, "below_conduction_band_eV": 0.01, "kind": "shallow donor"}], "formation_energy_with_fermi_level_at_valence_band_top_eV": {"+1": -0.2, "0": 0.83, "-1": 2.32}, "formation_energy_with_fermi_level_in_mid_gap_eV": 0.32, "growth_for_these_energies": {"favours_the_defect": "most", "chemical_potentials_from_elements_at_0_K_eV": {"In": -1.03, "Cd": -1.0}, "in_equilibrium_with": ["the phases into which the crystal would decompose, in its place", "elemental Ge", "solid CdTe from the Materials Project", "solid GeTe from Alexandria", "solid CdIn₂Te₄ from the Materials Project"]}}, "structure": {"cell": {"a": 12.505, "b": 5.831, "c": 5.839, "beta": 116.08}, "sites": [["Cu", "4c", 0.2502, 0, 0.3031], ["Cd", "2a", 0, 0.479, 0], ["Ge", "2b", 0, 0.0397, 0.5], ["Te", "4c", 0.142, 0.7794, 0.8721], ["S", "4c", 0.1306, 0.2427, 0.3984]], "relaxed_in": "r²SCAN", "starting_structure": "a calculated one from the Open Quantum Materials Database"}, "ground_state": {"method": "r²SCAN", "program": "our DFT code", "energy_above_hull_meV_per_atom": 41, "magnetic_order": "none"}, "notes_on_the_results": {"notes": ["Charges from +1 to −1 were calculated, in a supercell of 48 atoms whose images lie 10.8 Å apart. There, at one mean-value k-point, away from Γ, VASP relaxed eleven defect structures with PBEsol, and then, with r²SCAN, the best at each charge that the defect held. A relaxation stops, often at its first step in the second functional, once it is predicted to gain under 4 meV more in the first or 8 meV in the second, and that gain is counted. One that runs out of steps may have up to 50 meV left. The size correction (after Kumagai and Oba) uses a static permittivity of 12.1 to 13.6 by axis, from our DFT code's perturbation theory with r²SCAN. That functional gives this crystal a direct gap of only 0.41 eV, so the permittivity is a rough one, from a coarse k-mesh that avoids the points of high symmetry.", "Aligned by the mean electrostatic potential, HSE06's valence-band top lies 0.51 eV below r²SCAN's, and its conduction-band bottom 0.12 eV above r²SCAN's, whose gap is 0.41 eV with the supercell's settings. These values leave out spin–orbit coupling, which narrows the ground state's gap by 0.05 eV. Unless it is said below, a deep level stays put while those edges move, so its depth changes by that edge's shift.", "The level (+1/0) is shallow: no deeper state of its electron was found by a search that began in PBEsol, and a hydrogen-like model with a calculated band mass of 0.12 free-electron masses binds it by under 0.01 eV. No negative state was found to be stable in the gap (though the crossing (+1/−1) lies only 0.21 eV inside the conduction band).", "At a charge of +1, it has 2 S at 2.55 Å and 2 Te at 2.82 Å, where Cd had 2 S at 2.58 Å and 2 Te at 2.82 Å.", "At a charge of −1 it or the atoms near it can rearrange, but the best such structure that was found misses being stable by 0.44 eV where it comes nearest: it has 2 S at 2.83 Å and 2 Te at 3.07 to 3.11 Å, where Cd had 2 S at 2.58 Å and 2 Te at 2.82 Å, and lies 0.6 Å off the site.", "These energies put the crystal 41 meV per atom above its competing phases of other formulas, so it is taken as level with them, which narrows the chemical potentials' range or fixes them.", "With the Fermi level less than 0.20 eV above the valence-band top its energy is below zero, so it would form until it had pushed the Fermi level back."], "on_the_method": {"known_error": "Twenty donors' levels were 0.15 eV from measured ones on average, but the seven deeper than 0.1 eV were 0.4 off and the worst 1.4; formation energies were 0.5 eV off for Schottky and Frenkel pairs, nearly all in halides, and a like calculation of neutral oxygen vacancies was 0.8 eV off."}}, "run_times": {"this_property": ["Our DFT code, r²SCAN single point (8 atoms, 48 k-points): 9 s on 4 vCPUs (AMD EPYC).", "Our DFT code, HSE06 single point with band energies (8 atoms, 75 k-points, bands at 1 k-point): 76 s on 16 vCPUs (AMD EPYC).", "Our DFT code, r²SCAN single point with band energies (8 atoms, 5×5×5 k-mesh, bands at 4 k-points): 16 s on 4 vCPUs (AMD EPYC).", "Our DFT code, r²SCAN DFPT permittivity and Born charges with their ground state (8 atoms, 48 k-points): 2.9 min on 16 vCPUs (AMD EPYC).", "Our DFT code, r²SCAN DFPT Γ-point phonons with their ground state (8 atoms, 48 k-points): 14 min on 16 vCPUs (AMD EPYC).", "pydefect, finite-size charge corrections, 10 runs: 2 to 3 s each on 4 vCPUs (AMD EPYC), summing to 28 s.", "Its runs, timed or not, include those on the perfect crystal, and any on an element, but not those behind its hull of competing phases."]}}